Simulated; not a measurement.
{"formula": "K2Mn(SO4)2·2H2O", "space_group": "P-1", "property": "magnetocrystalline anisotropy and orbital moments", "method": {"name": "r²SCAN with spin–orbit coupling, in the projected form, by second variation", "program": "dft", "known_error": "On insulators with first-row d³ or high-spin d⁵ ions in our tests, it missed the measured anisotropy by up to 0.35 meV per magnetic atom. On eight of those in the DFT code, second variation missed by up to 0.13 meV, which was half of that crystal's measured value, and gave the wrong sign for one with a tiny anisotropy. r²SCAN has no unique form for spins that can tilt. On 60 random magnets with small cells, in the DFT code but with older PAW data and coarser k-meshes, the spin–orbit part in its multicollinear form, which we trust less, differed from the projected form's by a median of 21%, and had the other sign for 6. In the projected form, second variation came within 10% of self-consistent runs for 56 of the 58 of those that had both."}, "notes": ["These values belong to the calculated collinear order, which may well not be the real one, and another order would have others.", "Spin–orbit coupling is added to the collinear state by second variation. In r²SCAN the spin moments within atomic spheres are Mn ±4.27 μB. This calculation leaves out the U, so its moments and gap differ from the ground state's. Without spin–orbit coupling, and on a rough k-mesh, the gap is about 4.0 eV.", "The anisotropy is for 0 K, and includes the dipolar energy.", "The remaining notes are on the crystal's structure and ground state.", "In our tests on oxides of divalent Mn or Ni, the gap in r²SCAN with a U was mostly too narrow, by up to 1.8 eV.", "r²SCAN+U can choose the wrong magnetic order, or give one to a crystal that really has none."], "values": {"anisotropy_constant_MJ_per_m3": 0.011, "anisotropy_energy_meV_per_magnetic_atom": 0.016, "easy_axis": "[0.44 1 0]", "hard_axis": "[−0.48 −0.25 1]", "direction_is_clear_of_the_known_error": false}, "structure": {"cell": {"a": 6.543, "b": 7.312, "c": 10.693, "alpha": 72.76, "beta": 74.07, "gamma": 69.93}, "sites": [["K", "2i", 0.2102, 0.249, 0.0994], ["K", "2i", 0.2635, 0.733, 0.43], ["Mn", "2i", 0.2465, 0.0321, 0.7496], ["H", "2i", 0.1616, 0.4315, 0.7173], ["H", "2i", 0.2638, 0.6563, 0.8612], ["H", "2i", 0.3694, 0.6769, 0.7082], ["H", "2i", 0.3659, 0.3355, 0.7923], ["S", "2i", 0.2559, 0.7748, 0.075], ["S", "2i", 0.2679, 0.2274, 0.4138], ["O", "2i", 0.0746, 0.3693, 0.36], ["O", "2i", 0.1113, 0.8752, 0.1846], ["O", "2i", 0.142, 0.6585, 0.0417], ["O", "2i", 0.1903, 0.1068, 0.5468], ["O", "2i", 0.235, 0.7271, 0.7721], ["O", "2i", 0.2931, 0.3187, 0.729], ["O", "2i", 0.3087, 0.9327, 0.9558], ["O", "2i", 0.3929, 0.087, 0.323], ["O", "2i", 0.4165, 0.3324, 0.4255], ["O", "2i", 0.4646, 0.6446, 0.1184]], "relaxed_in": "r²SCAN+U (U = 1.7 eV on Mn)", "starting_structure": "a measured one from the Crystallography Open Database"}, "ground_state": {"method": "r²SCAN+U", "program": "dft", "energy_above_hull_meV_per_atom": 0, "magnetic_order": "antiferromagnetic"}, "notes_on_the_results": {"notes": ["In the calculated order, spins are opposed in all of the Mn–Mn pairs at 5.42 Å and in all at 5.52 Å. The real crystal's pattern can be another.", "The easiest direction comes out as [0.44 1 0]. Spins along [1 −0.61 0.07] cost 0.0158 meV per magnetic atom more, and along [−0.48 −0.25 1], the hardest, 0.0372. The barrier between the first two is K = 0.0112 MJ/m³. K is less than semilocal functionals usually miss by in an insulator, so which direction is easier isn't settled.", "In meV per magnetic atom, the energy along [1 −0.61 0.07] less that along [0.44 1 0] is made of +0.0130 from spin–orbit coupling in second variation and +0.0028 from the dipolar fields between the atoms (without a sample's shape). Half the change in each element's spin–orbit energy is K +0.0000, Mn +0.0108, H +0.0000, S +0.0007, O +0.0016. That splits what two elements cause together equally between them, and would add up to the first part if second order were exact.", "Orbital moments projected on orthogonalised (Löwdin) atomic orbitals are all under 0.002 μB.", "The dipolar part is summed over the spin density of the run without spin–orbit coupling. It leaves out each atom's field on itself, taking an atom to be all the points that lie nearest to it. With touching spheres as the atoms, it would be +0.0020 meV per magnetic atom, in place of +0.0028.", "In its projected form, r²SCAN sees the spin density only along the direction that is being tested, so a tilt of the spins away from that direction has no exchange field.", "The finest k-mesh has 192 points, with a smearing of 0.05 eV. The directions are compared by their free energies at that smearing. The PAW data and the cutoff, of 594 eV, are the defaults of the DFT code."]}, "run_times": {"this_property": ["r²SCAN single point (38 atoms, 24 k-points, spin-polarised): 21 s on 8 vCPUs (Intel Xeon).", "NumPy and SciPy, dipolar sum over the spin density: 21 s on 8 vCPUs (Intel Xeon).", "r²SCAN single point with force-theorem magnetic anisotropy, continued from the converged state, 2 runs (38 atoms, 24 k-points, spin-polarised): 71 s and 4.0 min (192-point k-mesh for the non-self-consistent bands) on 8 vCPUs (Intel Xeon).", "Together these used 47 vCPU-minutes."]}}